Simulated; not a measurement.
{"formula": "Ca6S5", "space_group": "C2/m", "property": "band gap under pressure", "method": {"name": "r²SCAN+rVV10, from cells of slightly less and more volume with the shape and atoms relaxed, at 0 K", "program": "dft", "known_error": "In our tests of r²SCAN on nine mostly stiff crystals without moments, the gap's dE/d ln V was on average 1.0 eV from the measured one and its dE/dP 7 meV per GPa, though a soft crystal's error per GPa can be many times that."}, "caution": "The crystal's structure or ground state is in some doubt; see the notes after the results.", "values": {"gap_slope_with_pressure_meV_per_GPa": -19.8, "gap_slope_with_log_volume_eV": 1.06, "least_direct_gap_slope_with_log_volume_eV": 1.15, "hydrostatic_bulk_modulus_GPa": 53.6}, "structure": {"cell": {"a": 6.927, "b": 11.999, "c": 6.929, "beta": 109.49}, "sites": [["Ca", "4i", 0.2511, 0, 0.7496], ["Ca", "8j", 0.249, 0.334, 0.749], ["S", "2a", 0, 0, 0], ["S", "4g", 0, 0.3328, 0], ["S", "4h", 0, 0.1665, 0.5]], "relaxed_in": "r²SCAN+rVV10", "starting_structure": "a calculated one from the Alexandria database"}, "ground_state": {"method": "r²SCAN+rVV10", "program": "dft", "energy_above_hull_meV_per_atom": 44, "band_gap_eV": 0.46, "magnetic_order": "none"}, "notes_on_the_results": {"notes": ["With 2% less and more volume (steps of 0.02 in ln V), and the shape and atoms relaxed, the pressure changes by +1.12 and −1.03 GPa, which is a bulk modulus of 53.6 GPa. Each 1% of volume changes a by 0.33%, b by 0.34% and c by 0.33%, and the angles too.", "The r²SCAN+rVV10 gap changes by −22 meV when squeezed and by +21 meV when stretched, so dE/d ln V is 1.06 eV and dE/dP is −19.8 meV per GPa.", "The least direct gap changes by −23 meV when squeezed and by +23 meV when stretched, so its dE/d ln V is 1.15 eV and its dE/dP is −21.5 meV per GPa.", "The remaining notes are on the crystal's structure and ground state.", "In r²SCAN+rVV10, a gap as narrow as this crystal's is often half the real one, or less."]}, "run_times": {"this_property": ["r²SCAN+rVV10 relaxation in a fixed cell, 7 runs (11 atoms, 160 k-points): from 8 s (1 step) to 14 s (3 steps) on 16 vCPUs (AMD EPYC), summing to 81 s.", "r²SCAN+rVV10 single point with band energies, 3 runs (11 atoms, 100 k-points): from 8 s (bands at 58 k-points) to 11 s (bands at 46 k-points) on 16 vCPUs (AMD EPYC), summing to 27 s.", "Together these used 29 vCPU-minutes."]}}